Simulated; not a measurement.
{"formula": "Ba2AlGe3", "space_group": "Pmm2", "property": "Bader charges", "method": {"name": "r²SCAN, with Bader's analysis of the density", "program": "our DFT code", "known_error": "In our tests on over 100 crystals, our DFT code's and VASP's mean charges of an element differed by 0.01 e in the median, and by about 0.3 e at most, in perchlorates, where our DFT code's match a calculation with all the electrons."}, "notes": ["Sites are numbered by element in the order of the structure's list, and are given only where an element's atoms differ by 0.05 e or more.", "A Bader charge is not an oxidation state: in a salt it's usually smaller, and in an alloy it also counts how the atoms share the space.", "Our own script averages the atoms' charges, and gives any maximum of the density on a bond between two like atoms of a non-metal or metalloid to those atoms.", "Electrons between the atoms, as in an electride, count as an atom's unless the density has a maximum there."], "values": {"mean_charges_e": {"Ba": 1.19, "Al": 1.02, "Ge": -1.13}, "charges_of_unlike_sites_e": {"Ge1": -1.14, "Ge2": -0.64, "Ge3": -1.62}, "mean_basin_volumes_Å3": {"Ba": 29.0, "Al": 17.4, "Ge": 31.2}}, "structure": {"cell": {"a": 4.428, "b": 5.082, "c": 7.505}, "sites": [["Ba", "1a", 0, 0, 0], ["Ba", "1c", 0.5, 0, 0.4749], ["Al", "1b", 0, 0.5, 0.6565], ["Ge", "1b", 0, 0.5, 0.3211], ["Ge", "1d", 0.5, 0.5, 0.1536], ["Ge", "1d", 0.5, 0.5, 0.8158]], "relaxed_in": "r²SCAN", "starting_structure": "a calculated one from the Alexandria database"}, "ground_state": {"method": "r²SCAN", "program": "our DFT code", "energy_above_hull_meV_per_atom": 66, "magnetic_order": "none"}, "run_times": {"this_property": ["Our DFT code, r²SCAN single point with Bader charges (6 atoms, 540 k-points): 26 s on 4 vCPUs (AMD EPYC)."]}}